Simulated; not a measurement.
{"formula": "CoPt3Se8", "space_group": "R-3m", "property": "one free layer's structure and bands, and the energy to peel it off the crystal", "method": {"name": "r²SCAN+rVV10", "program": "dft", "known_error": "In our tests its exfoliation energies lay within the wide scatter of measurements for three crystals and 35% under the one measurement for a fourth, and of gapless layers only graphene has been compared, whose work function it put 0.3 eV too low."}, "notes": ["Energies are for each Å² that the layer has in the crystal.", "The layer's values leave out spin–orbit coupling.", "The shortest contact between the crystal's layers is Se–Se.", "The layer was relaxed with about 14 Å of vacuum between its images, keeping its symmetry, and wasn't tested for distortions or unstable vibrations. Its cell is converged to about 0.3% by its stress, with any steps made between relaxations in fixed cells.", "The space group and the ground state are the bulk crystal's, as are the sizes of the errors in the later notes, though their warnings about the method hold for the layer too."], "caution": "Some of these results are doubtful; see the notes after them.", "structure": {"free_layer": {"layer_group_in_its_standard_setting": "p-3m1", "cell": {"a": 7.18, "b": 7.18, "gamma": 120.0}, "columns": ["element", "x", "y", "height_Å"], "atoms": [["Co", 0.0, 0.0, 0.0], ["Pt", 0.0, 0.5, 0.0], ["Pt", 0.5, 0.0, 0.0], ["Pt", 0.5, 0.5, 0.0], ["Se", 0.6667, 0.3333, -1.375], ["Se", 0.1591, 0.3182, -1.338], ["Se", 0.1591, 0.8409, -1.338], ["Se", 0.6818, 0.8409, -1.338], ["Se", 0.3182, 0.1591, 1.338], ["Se", 0.8409, 0.1591, 1.338], ["Se", 0.8409, 0.6818, 1.338], ["Se", 0.3333, 0.6667, 1.375]], "relaxed_in": "r²SCAN+rVV10"}, "bulk_crystal": {"cell": {"a": 7.304, "c": 16.59}, "sites": [["Co", "3a", 0, 0, 0], ["Pt", "9e", 0.5, 0, 0], ["Se", "6c", 0, 0, 0.2536], ["Se", "18h", 0.1594, 0.8406, 0.0772]], "relaxed_in": "r²SCAN+rVV10", "starting_structure": "a calculated one from the Alexandria database"}}, "values": {"exfoliation_energy_meV_per_Å2": 27.7, "exfoliation_energy_meV_per_atom": 107, "exfoliation_energy_from_a_better_stacking_meV_per_Å2": 36.0, "layer_band_gap_eV": 0.0, "layer_states_at_fermi_level_per_eV_per_atom": 0.62, "layer_work_function_eV": 5.8, "layer_magnetic_order": "none", "layer_thickness_between_outermost_nuclei_Å": 2.75, "layer_strain_when_freed_percent": -1.7, "layer_spacing_in_the_crystal_Å": 5.53, "shortest_contact_between_layers_Å": 3.55}, "ground_state": {"method": "r²SCAN+rVV10", "program": "dft", "energy_above_hull_meV_per_atom": 40, "magnetic_order": "none"}, "notes_on_the_results": {"notes": ["By an estimate from runs of rigid layers, the crystal would gain 8.3 meV/Å² by sliding its layers to another stacking."]}, "run_times": {"this_property": ["r²SCAN+rVV10 single point, 10 runs (12 atoms): from 9 s to 53 s (both of those: 768 k-points) on 16 vCPUs, summing to 4.4 min.", "r²SCAN+rVV10 single point, 2 runs (12 atoms, 64 k-points, cell with vacuum): 20 to 23 s each on 4 vCPUs (AMD EPYC).", "r²SCAN+rVV10 relaxation in a fixed cell, 7 runs (12 atoms, 64 k-points, cell with vacuum): from 14 s (4 steps) to 39 s (spin-polarised, 7 steps) on 16 vCPUs (AMD EPYC), summing to 2.7 min.", "r²SCAN+rVV10 single point with band energies (12 atoms, 64 k-points, bands at 54 k-points, cell with vacuum): 21 s on 16 vCPUs (AMD EPYC).", "Together these used 2.0 vCPU-hours."]}}